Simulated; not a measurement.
{"series": "Ir(cyclo[CCHCHCHCH])* → Ir* + cyclo[CCHCHCHCH]* on IrSi(011)", "what_changes": "the layer that covers the face", "about": "These values are gathered from the members' own records, and the series may have further members that aren't given here. A pair of members is compared in the methods that have both. The methods disagree on it if two put it in opposite orders, each by more than any stated margin, and it's otherwise too close to tell if one is within that margin. Signs are counted likewise. A percentage is null where the mean size is within the margin. Agreement between methods doesn't show that they're right.", "quantities": [{"quantity": "the top above the reactants, in eV", "methods_and_checks": ["Plane-wave PAW DFT. rev-vdW-DF2 made the structures and vibrations, from starts that learned potentials proposed, and r²SCAN+rVV10, optB88-vdW and RPBE are single points on those structures. optB88-vdW is close kin to rev-vdW-DF2, so their agreement shows little. RPBE has no dispersion, so it binds large fragments too weakly, to the slab and to each other. A star marks what is adsorbed. Energies are electronic, with no zero-point energy unless they say so. PET-MAD ran with D3 dispersion. A covered cell keeps its whole layer, and no barrier to getting through that is counted. Against 15 barriers of small molecules on Ru, Rh, Ir and NiAl, derived from measurements (three are those of functionals that match molecular beams, one of them RPBE), the mean absolute error was 0.41 eV (46% of the mean size) in rev-vdW-DF2, 0.50 (55%) in r²SCAN+rVV10, 0.35 (39%) in optB88-vdW and 0.16 (18%) in RPBE. On average rev-vdW-DF2 put the 7 from the gas 0.56 eV (77%) too low, the 5 splittings on the surface 0.29 eV (31%) too low and the 3 recombinations 0.28 eV (22%) too high. In rev-vdW-DF2, 29 differences between them of over 0.2 eV (0.87 on average) were 58% off, and 86% had the right sign. So rev-vdW-DF2 missed our pass mark (0.2 eV and 25%, with differences under 50% off and 85% right in sign). RPBE met it. Trends between faces are barely tested. No measured case had a halogen, a precursor or a large ligand, or was on Mo or a silicide. That check is of clean faces. Among spectators only two values were checked, water's binding among O on Ru and CO's barrier to burning among O on Rh (with 0.44 of a layer, against the measured 0.5), and the mean absolute error was 0.18 eV (20% of the mean size) in rev-vdW-DF2, 0.33 (37%) in r²SCAN+rVV10, 0.18 (21%) in optB88-vdW and 0.27 (30%) in RPBE. These are too few for a pass."], "members": [{"member": "none", "rev-vdW-DF2": 1.57, "r²SCAN+rVV10": 1.79, "optB88-vdW": 1.45, "RPBE": 1.66}, {"member": "Si*, 24 in the cell, or 15.3 a nm²", "note": "Its own record lists doubts.", "rev-vdW-DF2": 1.08, "r²SCAN+rVV10": 1.43, "optB88-vdW": 1.07, "RPBE": 1.18}], "agreement": {"margin": 0.05, "all methods but RPBE": {"on_each_member's_sign": {"agree": 2, "disagree": 0}, "on_each_pair's_order": {"agree": 1, "disagree": 0}}, "all methods": {"on_each_member's_sign": {"agree": 2, "disagree": 0}, "on_each_pair's_order": {"agree": 1, "disagree": 0}}, "r²SCAN+rVV10 against rev-vdW-DF2": {"on_each_member's_sign": {"agree": 2, "disagree": 0}, "on_each_pair's_order": {"agree": 1, "disagree": 0}, "mean_difference": 0.285, "mean_absolute_difference_as_percent_of_the_mean_size": 21.5, "mean_absolute_difference_in_changes_between_members_as_percent_of_their_mean_size": 26.5}, "optB88-vdW against rev-vdW-DF2": {"on_each_member's_sign": {"agree": 2, "disagree": 0}, "on_each_pair's_order": {"agree": 1, "disagree": 0}, "mean_difference": -0.065, "mean_absolute_difference_as_percent_of_the_mean_size": 4.9, "mean_absolute_difference_in_changes_between_members_as_percent_of_their_mean_size": 22.4}, "RPBE against rev-vdW-DF2": {"on_each_member's_sign": {"agree": 2, "disagree": 0}, "on_each_pair's_order": {"agree": 1, "disagree": 0}, "mean_difference": 0.095, "mean_absolute_difference_as_percent_of_the_mean_size": 7.2, "mean_absolute_difference_in_changes_between_members_as_percent_of_their_mean_size": 2.0}}}]}